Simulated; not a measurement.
{"material": "amorphous SiO₂/largely crystalline HfO₂ with an oxide layer of 50% In and 50% Li", "family": "dipole layers between amorphous silica and largely crystalline hafnia", "design": {"dopant": "Li", "codopant": "In", "share": 50}, "added_cations_1e14_per_cm2": {"In": 3.63, "Li": 3.63}, "method": "Learned potentials made this structure. NEP89 quenched the two films, and PET-MAD relaxed them, and then, with every mass set to 25 u, melted the middle of the stack at 5000 K, held it at 3200 K for 4.5 ps, cooled it to 1400 K in 9 ps and then to 100 K, and relaxed it. r²SCAN at 500 eV (PAW, Γ point, dipole correction) then relaxed it for up to 12 steps, towards 0.12 eV/Å. Atoms tagged 0 stayed where the potentials put them, and those tagged 2 moved as one body. The undoped stacks' and crystalline oxides' values were calculated beforehand in the DFT code, with the same PAW files. A threshold shift is the vacuum step of a blank, which is the same stack with a layer of HfO₂, less this stack's.", "check_against_measurements": "This method missed its check: for six elements, differences between mean shifts were 0.32 V off, where 0.25 was allowed and predicting no change gives 0.44. That supports a large change's direction, and not its size. The other quantities are unchecked. No measured shift was compared for In. No measured shift was compared for Li.", "limits": "There is no silicon channel, gate metal or fixed charge, and the layer was put at the interface by hand. The potentials have no explicit long-range electrostatics. PET-MAD's energies favour large dipoles more than r²SCAN's do, so it probably exaggerates differences between layers. The slab's free faces can set its gap. The melt's height is fixed by an assumed volume for each oxide, which the added thickness mostly repeats.", "note": "This is one small glass. Its step scatters from glass to glass by 0.6 to 1.2 V, depending on the layer, so only the mean of many is a prediction. A state's shares are as the DFT code divides it among the atoms, and another division would give other shares.", "zero_of_the_shifts": "The blank only adds HfO₂ to HfO₂, which should shift nothing, yet its vacuum step lies 0.26 ± 0.05 V from that of the stack with no layer, for an unknown cause. So the zero of these shifts is unsure by about that much, and those from the blank were mostly more negative than the measured ones.", "threshold_shift_of_all_cells_V": {"mean": -0.662, "standard_error": 0.074, "cells": 127, "mean_from_the_stack_with_no_layer": -0.394}, "r2SCAN": {"vacuum_step_hafnia_less_silica_eV": -1.248, "slab_gap_eV": 3.938, "highest_filled_state_shares": {"O": 0.93, "Si": 0.0, "Hf": 0.03, "Li": 0.01, "In": 0.03}, "lowest_empty_state_shares": {"O": 0.55, "Si": 0.02, "Hf": 0.12, "Li": 0.01, "In": 0.29}, "threshold_shift_V": -0.141, "largest_force_left_eV_per_angstrom": 0.089, "dopants": {"In": {"effective_coordination_number": 4.9, "oxygen_bond_angstrom": 2.117, "share_of_its_oxygens_on_Si": 0.44, "share_of_its_oxygens_on_Hf": 0.69}, "Li": {"effective_coordination_number": 3.02, "oxygen_bond_angstrom": 1.926, "share_of_its_oxygens_on_Si": 0.18, "share_of_its_oxygens_on_Hf": 0.82}}, "Si_O_Si_bridges": 44, "oxygens_on_one_Si": 8, "O_O_bonds": 0}, "structure_from_the_learned_potentials": {"cell_angstrom": [10.5, 10.5, 28.0], "elements": "O O O Si O O Si Si O O O O O O Si O O Si Si O O O Si O O Si Si Si Si O O O Si Si O O O O O O O O O Si O Si O O O O O O Si Si Si O Si O Si O Si O O Si O Si Si O O O O O O O Hf O O O Hf O O O Hf O O O O Hf Hf Hf O Hf Hf Hf O Hf Hf O Hf O Hf Hf O O O Hf Hf O O O O O Hf O O O Hf O O O Hf Hf O Hf O Hf Hf O O O O O O O O O Hf O O O O O O O Li Li In O O In Li O In In O O Li O O O", "tags": "0010101110110011100001100000111101010111100011001100110001111111000011002121222112111212221121211121112122122111121222122221211111122211222212121111111111111111", "positions_angstrom": [[1.993, 1.491, 8.736], [4.124, 2.274, 7.339], [3.592, 10.278, 13.221], [9.264, 4.665, 5.814], [8.593, 8.624, 9.676], [5.684, 2.677, 5.307], [4.686, 10.212, 9.442], [1.972, 5.325, 13.866], [7.945, 0.279, 10.328], [8.797, 4.752, 7.369], [7.233, 8.414, 11.964], [0.901, 5.839, 9.692], [2.145, 7.383, 7.799], [10.11, 0.345, 8.491], [6.474, 4.533, 10.886], [1.456, 9.787, 16.65], [3.447, 3.473, 9.62], [0.971, 0.713, 7.728], [4.201, 2.12, 5.733], [4.209, 0.537, 5.371], [8.827, 8.846, 5.824], [3.524, 5.251, 14.143], [8.772, 10.154, 9.019], [0.707, 1.694, 6.445], [6.186, 9.282, 5.803], [2.077, 8.446, 6.566], [9.853, 7.606, 6.134], [4.667, 9.713, 6.192], [4.154, 2.551, 10.773], [6.377, 6.856, 13.852], [7.76, 3.913, 11.657], [6.753, 4.579, 9.256], [0.854, 7.152, 8.763], [9.105, 3.238, 11.061], [7.365, 2.613, 7.438], [3.097, 2.218, 11.896], [4.688, 10.034, 7.78], [3.516, 9.652, 10.46], [10.306, 7.075, 11.754], [0.851, 8.435, 9.792], [4.593, 8.004, 12.291], [10.065, 7.369, 7.76], [2.804, 2.816, 5.16], [7.881, 3.848, 8.356], [4.812, 1.266, 9.945], [9.789, 0.58, 12.734], [1.689, 9.894, 7.171], [1.978, 3.761, 7.437], [10.242, 4.315, 11.441], [6.166, 6.06, 11.322], [3.549, 8.567, 5.891], [7.71, 10.076, 7.827], [3.464, 9.177, 12.038], [0.554, 5.664, 11.281], [2.926, 2.761, 8.306], [8.186, 3.61, 5.141], [1.425, 3.113, 6.052], [5.901, 9.232, 9.912], [7.353, 9.242, 10.572], [8.475, 0.232, 13.598], [6.048, 7.299, 12.349], [9.574, 1.857, 11.743], [5.313, 3.523, 11.317], [0.592, 8.492, 11.38], [9.304, 6.249, 5.398], [7.235, 2.443, 5.816], [7.643, 9.903, 6.217], [7.726, 0.898, 5.525], [8.91, 3.153, 9.449], [1.817, 5.531, 12.257], [0.268, 4.088, 5.481], [0.856, 7.983, 5.582], [8.352, 4.815, 22.806], [9.791, 8.41, 19.232], [1.808, 3.062, 22.43], [4.327, 3.059, 17.122], [8.35, 1.316, 22.802], [0.337, 10.064, 21.045], [9.723, 8.313, 21.332], [4.756, 6.688, 17.412], [8.739, 8.083, 14.722], [0.335, 3.065, 21.043], [5.642, 1.406, 17.308], [6.493, 0.826, 15.647], [6.865, 3.005, 17.702], [3.06, 10.07, 20.847], [9.819, 6.643, 16.902], [1.809, 10.064, 22.432], [1.809, 6.562, 22.426], [7.06, 6.563, 22.434], [1.9, 5.779, 17.359], [3.02, 2.899, 18.631], [4.475, 8.315, 21.329], [2.833, 9.939, 18.641], [3.103, 8.315, 22.798], [8.644, 10.038, 18.741], [7.847, 6.451, 15.544], [4.308, 8.404, 19.256], [7.056, 3.063, 22.431], [1.91, 8.176, 18.546], [0.26, 4.59, 16.119], [5.722, 4.67, 17.481], [0.66, 1.314, 22.858], [6.712, 10.5, 18.285], [3.103, 4.813, 22.797], [9.723, 1.314, 21.331], [0.682, 1.283, 16.768], [5.912, 8.317, 22.859], [5.585, 3.062, 21.041], [9.926, 2.668, 16.109], [9.499, 1.333, 19.161], [2.39, 1.456, 15.576], [7.941, 9.889, 15.318], [3.062, 6.565, 20.843], [4.284, 10.109, 17.148], [5.588, 6.565, 21.044], [4.47, 1.313, 21.331], [0.662, 4.816, 22.856], [8.926, 4.863, 15.22], [8.311, 10.064, 20.848], [7.058, 10.064, 22.431], [9.721, 4.814, 21.331], [8.353, 8.314, 22.804], [5.79, 8.59, 17.83], [0.662, 8.311, 22.857], [3.132, 6.588, 18.666], [8.876, 6.607, 18.722], [0.982, 6.222, 14.814], [1.763, 1.128, 18.573], [4.283, 1.329, 19.15], [4.144, 4.724, 19.131], [8.31, 6.564, 20.848], [0.337, 6.563, 21.037], [5.911, 4.813, 22.856], [9.244, 10.376, 16.769], [7.408, 8.166, 18.793], [4.474, 4.813, 21.327], [5.909, 1.313, 22.857], [3.056, 3.059, 20.844], [3.102, 1.315, 22.807], [1.289, 3.277, 17.593], [8.307, 3.067, 20.847], [7.393, 5.872, 17.588], [5.589, 10.065, 21.038], [0.012, 3.117, 19.049], [8.961, 8.114, 12.904], [3.153, 10.009, 15.247], [9.577, 4.782, 19.218], [6.567, 8.401, 16.02], [1.176, 7.674, 16.44], [8.179, 2.965, 19.015], [1.98, 8.513, 12.188], [4.621, 6.631, 15.093], [2.135, 2.094, 13.612], [0.536, 0.83, 13.696], [6.045, 5.123, 15.625], [8.158, 3.119, 15.69], [1.301, 3.886, 14.371], [10.094, 9.665, 11.88], [3.122, 7.983, 15.427]]}, "structure_after_r2SCAN": {"cell_angstrom": [10.5, 10.5, 28.0], "elements": "O O O Si O O Si Si O O O O O O Si O O Si Si O O O Si O O Si Si Si Si O O O Si Si O O O O O O O O O Si O Si O O O O O O Si Si Si O Si O Si O Si O O Si O Si Si O O O O O O O Hf O O O Hf O O O Hf O O O O Hf Hf Hf O Hf Hf Hf O Hf Hf O Hf O Hf Hf O O O Hf Hf O O O O O Hf O O O Hf O O O Hf Hf O Hf O Hf Hf O O O O O O O O O Hf O O O O O O O Li Li In O O In Li O In In O O Li O O O", "tags": "0010101110110011100001100000111101010111100011001100110001111111000011002121222112111212221121211121112122122111121222122221211111122211222212121111111111111111", "positions_angstrom": [[1.993, 1.491, 8.736], [4.124, 2.274, 7.339], [3.667, 10.273, 13.229], [9.264, 4.665, 5.814], [8.623, 8.604, 9.635], [5.684, 2.677, 5.307], [4.74, 10.205, 9.428], [2.278, 5.178, 13.762], [7.962, 0.247, 10.327], [8.797, 4.752, 7.369], [7.308, 8.372, 11.922], [0.927, 5.825, 9.67], [2.145, 7.383, 7.799], [10.11, 0.345, 8.491], [6.497, 4.551, 10.859], [1.82, 9.57, 16.763], [3.502, 3.46, 9.603], [0.971, 0.713, 7.728], [4.201, 2.12, 5.733], [4.209, 0.537, 5.371], [8.827, 8.846, 5.824], [3.85, 5.179, 13.92], [8.78, 10.146, 9.01], [0.707, 1.694, 6.445], [6.186, 9.282, 5.803], [2.077, 8.446, 6.566], [9.853, 7.606, 6.134], [4.667, 9.713, 6.192], [4.236, 2.527, 10.729], [6.581, 6.76, 13.752], [7.816, 4.019, 11.637], [6.75, 4.588, 9.23], [0.854, 7.152, 8.763], [9.134, 3.261, 11.063], [7.365, 2.613, 7.438], [3.181, 2.146, 11.829], [4.688, 10.034, 7.78], [3.577, 9.668, 10.468], [10.443, 7.043, 11.758], [0.907, 8.428, 9.776], [4.694, 8.031, 12.319], [10.065, 7.369, 7.76], [2.804, 2.816, 5.16], [7.881, 3.848, 8.356], [4.91, 1.257, 9.896], [9.88, 0.549, 12.66], [1.689, 9.894, 7.171], [1.978, 3.761, 7.437], [10.312, 4.293, 11.441], [6.132, 6.078, 11.232], [3.549, 8.567, 5.891], [7.71, 10.076, 7.827], [3.55, 9.17, 12.032], [0.662, 5.618, 11.271], [2.926, 2.761, 8.306], [8.186, 3.61, 5.141], [1.425, 3.113, 6.052], [5.932, 9.192, 9.883], [7.386, 9.204, 10.539], [8.618, 0.068, 13.536], [6.118, 7.27, 12.311], [9.528, 1.858, 11.748], [5.391, 3.489, 11.296], [0.699, 8.476, 11.365], [9.304, 6.249, 5.398], [7.235, 2.443, 5.816], [7.643, 9.903, 6.217], [7.726, 0.898, 5.525], [8.912, 3.162, 9.453], [1.964, 5.425, 12.18], [0.268, 4.088, 5.481], [0.856, 7.983, 5.582], [8.838, 4.544, 22.712], [10.223, 8.132, 19.134], [2.294, 2.791, 22.336], [4.75, 2.788, 17.008], [8.836, 1.044, 22.707], [0.822, 9.792, 20.95], [10.209, 8.041, 21.237], [5.152, 6.441, 17.293], [9.071, 7.849, 14.595], [0.82, 2.793, 20.948], [6.072, 1.164, 17.259], [6.773, 0.484, 15.586], [7.307, 2.76, 17.572], [3.545, 9.799, 20.752], [10.207, 6.414, 16.821], [2.294, 9.792, 22.338], [2.295, 6.29, 22.331], [7.545, 6.292, 22.339], [2.305, 5.542, 17.267], [3.479, 2.633, 18.557], [4.961, 8.044, 21.234], [3.23, 9.665, 18.598], [3.589, 8.044, 22.704], [9.064, 9.746, 18.648], [8.222, 6.202, 15.44], [4.747, 8.121, 19.17], [7.541, 2.791, 22.336], [2.338, 7.886, 18.534], [0.685, 4.387, 16.083], [6.134, 4.406, 17.343], [1.146, 1.043, 22.764], [7.143, 10.237, 18.222], [3.589, 4.541, 22.702], [10.208, 1.042, 21.236], [0.973, 1.062, 16.896], [6.397, 8.046, 22.764], [6.07, 2.791, 20.946], [10.3, 2.499, 16.177], [10.032, 1.04, 18.993], [2.595, 1.222, 15.578], [8.275, 9.63, 15.239], [3.547, 6.294, 20.748], [4.678, 9.868, 17.11], [6.073, 6.294, 20.95], [4.956, 1.041, 21.236], [1.148, 4.545, 22.762], [9.342, 4.657, 15.115], [8.796, 9.792, 20.753], [7.544, 9.792, 22.336], [10.206, 4.542, 21.237], [8.839, 8.042, 22.71], [6.204, 8.369, 17.758], [1.148, 8.039, 22.762], [3.565, 6.317, 18.576], [9.28, 6.333, 18.631], [1.346, 6.061, 14.77], [2.248, 0.903, 18.592], [4.778, 1.086, 19.074], [4.615, 4.466, 19.029], [8.795, 6.292, 20.754], [0.823, 6.291, 20.942], [6.396, 4.542, 22.761], [9.606, 10.118, 16.672], [7.833, 7.903, 18.701], [4.96, 4.542, 21.232], [6.395, 1.041, 22.762], [3.542, 2.788, 20.749], [3.587, 1.044, 22.712], [1.728, 3.051, 17.598], [8.792, 2.796, 20.752], [7.8, 5.579, 17.504], [6.075, 9.793, 20.943], [0.507, 2.916, 19.018], [9.034, 7.96, 12.774], [3.482, 9.847, 15.284], [10.04, 4.525, 19.119], [6.962, 8.122, 15.966], [1.548, 7.47, 16.407], [8.686, 2.739, 18.862], [2.08, 8.489, 12.181], [4.934, 6.424, 15.05], [2.375, 1.83, 13.602], [0.628, 0.813, 13.601], [6.436, 4.909, 15.493], [8.611, 2.94, 15.569], [1.702, 3.722, 14.342], [10.211, 9.68, 11.761], [3.467, 7.824, 15.404]]}, "run_times": ["melt and quench of 2 cells with the learned potential PET-MAD, 64 runs (160 atoms): 4,083 to 8,524 s each on 4 vCPUs (AMD EPYC).", "r²SCAN relaxation, 127 runs (160 atoms): 105 to 904 s each on 16 vCPUs (AMD EPYC, Intel Xeon).", "HSE06 single point, 4 runs (160 atoms): 442 to 1,433 s each on 16 vCPUs (AMD EPYC, Intel Xeon)."]}